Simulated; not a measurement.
{"formula": "W2MoS6", "space_group": "P-6m2", "property": "refractive index and optical absorption", "method": {"name": "r²SCAN+rVV10 by independent particles, moved to HSE06's gap, without excitons, local fields, phonons or spin–orbit coupling", "program": "dft", "known_error": "In our tests on 54 crystals with direct gaps over 1.2 eV, it missed the refractive index measured below the gap by 3% on average, while Abbe numbers were about a quarter too high, and absorption near the edge was often only half the measured."}, "notes": ["Local fields would lower the index and the absorption most for light polarised perpendicular to its layers. In our tests on four layered semiconductors, that index less the one within the layers was 0.2 to 0.6 too high, so a large birefringence may be half the real one, and a small one many times too small or of the wrong sign. If p, d or f levels of W form a band edge, spin–orbit coupling mixes them, which can brighten a weak or forbidden transition, though not one that parity forbids, and can shrink the spread between polarisations.", "The onsets share the error of HSE06's gap. In our tests on 150 semiconductors to which it gave 1 to 4 eV, HSE06 missed the measured gap by 0.3 eV on average, and was up to about 1 eV too narrow in ionic ones."], "caution": "Some of these results are doubtful; see the notes after them.", "values": {"refractive_index_at_long_wavelengths": 3.3, "electronic_permittivity": 10.9, "refractive_index_at_589_nm": 3.98, "refractive_index_at_589_nm_by_polarisation": {"across c": 4.4, "along c": 2.96}, "birefringence_at_long_wavelengths": 0.749, "birefringence_at_589_nm": 1.444, "abbe_number": null, "onset_of_direct_absorption_at_1_per_μm_eV": 2.14, "onset_above_band_gap_eV": 0.72, "onset_of_direct_absorption_at_10_per_μm_eV": 2.31, "direct_absorption_at_589_nm_per_μm": 0.37, "efficiency_of_an_ideal_solar_cell_0.5_μm_thick_by_direct_absorption_percent": 13.1}, "structure": {"cell": {"a": 3.17, "c": 19.293}, "sites": [["W", "2g", 0, 0, 0.3231], ["Mo", "1c", "1/3", "2/3", 0], ["S", "2g", 0, 0, 0.0807], ["S", "2h", "1/3", "2/3", 0.2421], ["S", "2h", "1/3", "2/3", 0.404]], "relaxed_in": "r²SCAN+rVV10", "starting_structure": "a calculated one from the Alexandria database"}, "ground_state": {"method": "r²SCAN+rVV10", "program": "dft", "energy_above_hull_meV_per_atom": 8, "magnetic_order": "none"}, "notes_on_the_results": {"notes": ["Every transition is moved up by 0.32 eV, which makes the least direct gap 1.90 eV, as in HSE06. The band gap in HSE06 is 1.42 eV, and without phonons nothing is absorbed between the two.", "The transition across r²SCAN+rVV10's least direct gap, at H, is weak: its Kane energy 2|p|²/m is 0.14 eV, as a mean over polarisations (0.21 across c and 0.00 along c). The first transition at that point whose mean Kane energy is 1 eV or more lies 0.26 eV higher.", "Some polarisation reaches 1 per μm at 2.13 eV, and at 2.71 eV all of them do, a spread of 0.58 eV. By axis, it is first reached at 2.13 eV across c and 2.71 eV along c.", "Up to 9 eV, the mean ε₂, smoothed by 0.1 eV, has peaks of 16 at 3.4 eV and 12 at 5.5 eV.", "Light of 589 nm lies above the direct gap, so the index there is the real part of a complex one, which we haven't tested and which can change fast with the wavelength. The mean index rises by 0.3242 from 656 to 486 nm, for an Abbe number of 9.2, which doesn't count, since the crystal absorbs at or near those wavelengths.", "Sunlight (AM1.5G) offers 32.0 mA/cm² above the band gap of 1.42 eV, of which a film 500 nm thick on a mirror, with no reflection at its front, absorbs 13.0 by direct transitions. With only the radiative loss of a perfect absorber with that gap, a film's efficiency would be 13.1%. With so indirect a gap a real film also absorbs with a phonon's help, as silicon does, and could be far more efficient.", "Spin–orbit coupling, which is left out, narrows the least direct gap by 0.27 eV, and may move the onsets by as much. The absorption at 589 nm could then be much stronger.", "The remaining notes are on the crystal's structure and ground state.", "The crystal's relaxation moved far from the starting structure.", "At its size, the gap in r²SCAN+rVV10 is typically 20 to 40% too narrow, by our tests, and can be under half the real one."]}, "run_times": {"this_property": ["HSE06 single point with band energies (9 atoms, 162 k-points, bands at 1 k-point): 28 s on 16 vCPUs (AMD EPYC).", "r²SCAN+rVV10 single point with independent-particle optics (9 atoms, 162 k-points, 88 bands, k·p interpolation between the k-points): 32 s on 4 vCPUs (AMD EPYC).", "r²SCAN+rVV10 single point with independent-particle optics (9 atoms, 162 k-points, 1 k-point for the optics, 30 empty bands): 19 s on 4 vCPUs (AMD EPYC).", "Together these used 11 vCPU-minutes."]}}